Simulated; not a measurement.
{"formula": "Sr2MnTiO6", "space_group": "Fm-3m", "property": "refractive index and optical absorption", "method": {"name": "r²SCAN+U by independent particles, moved to HSE06's gap, without excitons, local fields, phonons or spin–orbit coupling", "program": "dft", "known_error": "We have no test on magnets, and in our tests on 54 other crystals with direct gaps over 1.2 eV, it missed the refractive index measured below the gap by 3% on average."}, "notes": ["In a magnet one shift for all transitions is crude, and those within an ion's own shell, which colour many such crystals, are missing. Its magnetic order, with its orbitals, has less symmetry than the given structure, and so adds to any difference between polarisations. Domains, or warmth, would average that part out.", "The onsets share the error of HSE06's gap. In our tests on 44 magnetic insulators of 3d metals, HSE06 missed the measured gap, mostly an edge of absorption, by 0.7 eV on average, and was usually too wide.", "The remaining notes are on the crystal's structure and ground state.", "In our tests on oxides, the gap in r²SCAN with a U missed measured ones by 0.5 eV on average, and was about as often too wide as too narrow.", "r²SCAN+U can choose the wrong magnetic order, or give one to a crystal that really has none."], "caution": "Some of these results are doubtful; see the notes after them.", "structure": {"cell": {"a": 7.702}, "sites": [["Sr", "8c", 0.25, 0.25, 0.25], ["Mn", "4a", 0, 0, 0], ["Ti", "4b", 0.5, 0.5, 0.5], ["O", "24e", 0.2465, 0, 0]], "relaxed_in": "r²SCAN+U (U = 1.7 eV on Mn and 1.4 eV on Ti)", "starting_structure": "a calculated one from the Materials Project"}, "values": {"refractive_index_at_long_wavelengths": 2.34, "electronic_permittivity": 5.48, "refractive_index_at_589_nm": 2.48, "abbe_number": null, "onset_of_direct_absorption_at_1_per_μm_eV": 3.16, "onset_above_band_gap_eV": 0.49, "onset_of_direct_absorption_at_10_per_μm_eV": 3.42, "direct_absorption_at_589_nm_per_μm": 0, "efficiency_of_an_ideal_solar_cell_0.5_μm_thick_by_direct_absorption_percent": 2.5}, "ground_state": {"method": "r²SCAN+U", "program": "dft", "energy_above_hull_meV_per_atom": 0, "magnetic_order": "antiferromagnetic"}, "notes_on_the_results": {"notes": ["Every transition is moved up by 1.05 eV, which makes the least direct gap 2.68 eV, as in HSE06. That is also its band gap.", "The transition across r²SCAN+U's least direct gap is forbidden or nearly so: its Kane energy 2|p|²/m is under 0.01 eV. The first transition at that point whose mean Kane energy is 1 eV or more lies 0.49 eV higher.", "Direct absorption that is under 1 per μm, but can still matter in a thick piece, begins at the least direct gap of 2.68 eV.", "Some polarisation reaches 1 per μm at 3.16 eV, and at 3.31 eV all of them do, a spread of 0.15 eV.", "Up to 10 eV, the mean ε₂, smoothed, has peaks of 3.8 at 3.8 eV, 9.7 at 5.4 eV and 2.9 at 8.1 eV.", "The mean index rises by 0.1211 from 656 to 486 nm, for an Abbe number of 12.2, which doesn't count, since the crystal absorbs at or near those wavelengths.", "Sunlight (AM1.5G) offers 4.2 mA/cm² above the band gap of 2.68 eV, of which a film 500 nm thick on a mirror, with no reflection at its front, absorbs 1.2. With only the radiative loss of a perfect absorber with that gap, a film's efficiency would be 2.5%.", "The order of its spins splits polarisations that the given structure makes alike, so the spread of the onsets is unsure, and the birefringence may owe something to that order.", "The remaining notes are on the crystal's structure and ground state.", "In rougher runs, whose k-points may differ, another magnetic order has nearly the lowest one's energy, and a gap in r²SCAN+U that is about 0.5 eV wider."]}, "run_times": {"this_property": ["HSE06 single point (20 atoms, 32 k-points, spin-polarised): 24 s on 16 vCPUs (AMD EPYC).", "r²SCAN+U single point with independent-particle optics, 2 runs (20 atoms, 216 k-points, spin-polarised): 20 s (1 k-point for the optics, 68 empty bands) and 9.1 min (93 empty bands) on 16 vCPUs (AMD EPYC).", "Together these used 2.6 vCPU-hours."]}}